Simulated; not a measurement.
{"formula": "NbV5Sb2", "space_group": "P-4m2", "property": "Bader charges", "method": {"name": "r²SCAN, with Bader's analysis of the density", "program": "our DFT code", "known_error": "In our tests on over 100 crystals, our DFT code's and VASP's mean charges of an element differed by 0.01 e in the median, and by about 0.3 e at most, in perchlorates, where our DFT code's match a calculation with all the electrons."}, "notes": ["Sites are numbered by element in the order of the structure's list, and are given only where an element's atoms differ by 0.05 e or more.", "A Bader charge is not an oxidation state: in a salt it's usually smaller, and in an alloy it also counts how the atoms share the space.", "Our own script averages the atoms' charges, and gives any maximum of the density on a bond between two like atoms of a non-metal or metalloid to those atoms.", "Electrons between the atoms, as in an electride, count as an atom's unless the density has a maximum there.", "The values leave out spin–orbit coupling."], "structure": {"cell": {"a": 4.969, "c": 5.001}, "sites": [["Nb", "1a", 0, 0, 0], ["V", "1d", 0, 0, 0.5], ["V", "4k", 0.2501, 0.5, 0.2405], ["Sb", "2g", 0, 0.5, 0.7342]], "relaxed_in": "r²SCAN", "starting_structure": "a calculated one from the Open Quantum Materials Database"}, "values": {"mean_charges_e": {"Nb": 0.26, "V": 0.47, "Sb": -1.3}, "charges_of_unlike_sites_e": {"V1": 0.54, "V2": 0.45}, "mean_basin_volumes_Å3": {"Nb": 16.1, "V": 12.4, "Sb": 22.7}}, "ground_state": {"method": "r²SCAN", "program": "our DFT code", "energy_above_hull_meV_per_atom": 35, "magnetic_order": "none"}, "run_times": {"this_property": ["Our DFT code, r²SCAN single point with Bader charges (8 atoms, 686 k-points): 32 s on 4 vCPUs (AMD EPYC)."]}}